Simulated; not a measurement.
{"material": "amorphous Lu₀.₈Si₀.₂O₁.₆ on GaN", "family": "amorphous insulators on GaN and silicon carbide", "design": {"channel": "GaN", "host": "Lu", "guest": "Si", "share": 0.2, "nitrogen": 0}, "what": "one cell of amorphous Lu₀.₈Si₀.₂O₁.₆", "formula": "Lu32O64Si8", "method": "Quenched from the melt with the learned potential PET-MAD, which also gave the vibrations, and relaxed with its cell in r²SCAN (our DFT code). The gap with vibrations is from one snapshot, so its difference from the gap at rest is noisy. A gap is at Γ. It passes over one filled level for every 20 anions, and up to as many empty ones that are spread over fewer than ten atoms. The optical permittivity is from r²SCAN in VASP.", "check_against_measurements": {"summary": "Barriers for holes were compared with 18 photoemission values from three groups, mostly of simple oxides on GaN. A change of insulator within one group's values was 0.63 eV off, against 1.03 eV for predicting no change, but among the metal oxides alone it was hardly better than predicting no change. Barriers for electrons failed the same check (1.6 eV off, no better than no change), and oxynitrides, the interface's own dipole and the other properties are unchecked.", "properties": {"barrier for holes": {"bar": "missed, with an error in a change of 0.63 eV, where 0.5 was allowed and predicting no change gives 1.03", "least_change_taken_as_resolved": "0.65 eV"}}, "failed": {"barrier for electrons": "an error in a change of 1.63 eV, against a bar of 0.50 and 1.60 for predicting no change"}}, "known_limit": "Against 12 measured cases on GaN and SiC, ten of this method's conduction edges were within about 0.8 eV, as often high as low. MgO's was about 3 eV too low, and that of an oxide of Al and Ti 1.5 eV too high. So a change in the barrier for electrons between insulators was no better than predicting none.", "caveats": ["By our own rule, a cell is partly crystallised if its cations' strongest Bragg peak is over half a perfect crystal's. Glassy ones have 0.15 to 0.4 of it, and some lie between.", "The hybrid's gaps of these glasses can miss those of real films by about 2 eV either way. Silica's is 9.9 eV against a measured 8.9 (Afanas'ev and Stesmans, 2000), and MgO's barriers on GaN are 2.3 eV for holes and 0.1 for electrons, against a measured 1.2 and 2.8 (Supardan and colleagues, 2019)."], "quench_ps": 13.8, "partly_crystallised": false, "density_g_cm3": 7.949, "optical_permittivity_zz": 3.363, "gap_ev": {"r2scan": 4.243, "hse06": 5.465, "dielectric_dependent_pbe0": 6.66, "dielectric_dependent_pbe0_with_vibrations": 6.308}, "cations": {"Lu": {"anions_around": 6.281, "median_bond_angstrom": 2.244}, "Si": {"anions_around": 4.125, "median_bond_angstrom": 1.634}}, "largest_force_left_ev_angstrom": 0.05, "structure_from_learned_potential": {"lattice_angstrom": [[11.317, 0.0, 0.0], [0.0, 11.317, 0.0], [0.0, 0.0, 11.317]], "sites_fractional": [["O", 0.1993, 0.8373, 0.5963], ["O", 0.3177, 0.5879, 0.1715], ["O", 0.8172, 0.3347, 0.5576], ["O", 0.3163, 0.0649, 0.467], ["O", 0.6152, 0.5542, 0.1403], ["O", 0.7709, 0.1195, 0.4048], ["Si", 0.843, 0.9963, 0.4376], ["Si", 0.2841, 0.8168, 0.4848], ["Lu", 0.6972, 0.8193, 0.9524], ["O", 0.5127, 0.4997, 0.7907], ["Lu", 0.3235, 0.2163, 0.8635], ["O", 0.7474, 0.7984, 0.7542], ["O", 0.7921, 0.9954, 0.9001], ["Lu", 0.2674, 0.7292, 0.0375], ["Lu", 0.4671, 0.6402, 0.5011], ["O", 0.8729, 0.7184, 0.9569], ["Lu", 0.6243, 0.8514, 0.6288], ["Si", 0.2065, 0.1405, 0.1368], ["O", 0.0898, 0.5178, 0.2259], ["O", 0.9092, 0.0662, 0.1705], ["Lu", 0.9452, 0.5177, 0.3469], ["Lu", 0.0648, 0.6905, 0.5712], ["Lu", 0.8768, 0.1301, 0.0004], ["O", 0.549, 0.9299, 0.9115], ["O", 0.2422, 0.8485, 0.8982], ["O", 0.6927, 0.1405, 0.0651], ["Lu", 0.9886, 0.6414, 0.0776], ["O", 0.4569, 0.1484, 0.9774], ["O", 0.02, 0.7121, 0.3849], ["O", 0.8496, 0.5803, 0.1879], ["Lu", 0.0293, 0.8985, 0.2812], ["O", 0.3104, 0.4877, 0.656], ["O", 0.6666, 0.7188, 0.497], ["O", 0.4829, 0.2408, 0.7589], ["Si", 0.0344, 0.1541, 0.7029], ["O", 0.0612, 0.4945, 0.5017], ["Lu", 0.0027, 0.1886, 0.2957], ["O", 0.3553, 0.8764, 0.1265], ["O", 0.6127, 0.3409, 0.2482], ["Lu", 0.7581, 0.4175, 0.1433], ["O", 0.9968, 0.8094, 0.7124], ["O", 0.4033, 0.4593, 0.432], ["O", 0.8749, 0.3247, 0.9996], ["Lu", 0.7164, 0.0065, 0.2094], ["Lu", 0.7124, 0.3117, 0.4043], ["Lu", 0.5182, 0.4965, 0.987], ["Lu", 0.1749, 0.9346, 0.7549], ["O", 0.3357, 0.1516, 0.2002], ["O", 0.4907, 0.7211, 0.6899], ["O", 0.3658, 0.6329, 0.8891], ["Lu", 0.8754, 0.9456, 0.737], ["O", 0.5841, 0.6713, 0.9111], ["Lu", 0.2351, 0.417, 0.5032], ["Lu", 0.2156, 0.5279, 0.8151], ["O", 0.0614, 0.291, 0.7212], ["O", 0.2255, 0.8563, 0.3589], ["O", 0.6692, 0.3938, 0.9674], ["O", 0.1447, 0.2436, 0.4279], ["O", 0.8227, 0.8962, 0.3345], ["O", 0.4139, 0.383, 0.1041], ["O", 0.1417, 0.5803, 0.9883], ["O", 0.2506, 0.3783, 0.9143], ["Lu", 0.9491, 0.4252, 0.6497], ["Lu", 0.6139, 0.1022, 0.8824], ["O", 0.2242, 0.1069, 0.9991], ["O", 0.8374, 0.4649, 0.8092], ["O", 0.9091, 0.1189, 0.6468], ["Si", 0.7236, 0.588, 0.5202], ["O", 0.7516, 0.53, 0.3904], ["Lu", 0.1898, 0.6645, 0.2936], ["Si", 0.7853, 0.3595, 0.8896], ["O", 0.308, 0.2546, 0.586], ["Si", 0.2211, 0.1595, 0.5144], ["O", 0.61, 0.0372, 0.6861], ["O", 0.8483, 0.5986, 0.5922], ["O", 0.035, 0.0629, 0.8167], ["O", 0.3307, 0.0464, 0.7664], ["Lu", 0.5118, 0.208, 0.148], ["O", 0.1417, 0.0443, 0.2231], ["O", 0.128, 0.2611, 0.1541], ["Lu", 0.4478, 0.112, 0.6204], ["O", 0.542, 0.0528, 0.2584], ["Lu", 0.7337, 0.1801, 0.6296], ["O", 0.611, 0.5131, 0.5684], ["O", 0.7906, 0.9454, 0.561], ["O", 0.7574, 0.2375, 0.8159], ["O", 0.1042, 0.768, 0.153], ["O", 0.0518, 0.5755, 0.7295], ["Lu", 0.4809, 0.3892, 0.6384], ["Lu", 0.8804, 0.6606, 0.7842], ["Lu", 0.688, 0.6897, 0.2585], ["Lu", 0.375, 0.9688, 0.9648], ["O", 0.5158, 0.6595, 0.3263], ["Lu", 0.3681, 0.9822, 0.2855], ["O", 0.5779, 0.2451, 0.5357], ["O", 0.2681, 0.6681, 0.4737], ["O", 0.6906, 0.8351, 0.1404], ["O", 0.9833, 0.0273, 0.419], ["Si", 0.4889, 0.6421, 0.8073], ["Lu", 0.4711, 0.4918, 0.2569], ["O", 0.4239, 0.8452, 0.4927], ["Lu", 0.2173, 0.4313, 0.0954], ["O", 0.8759, 0.3385, 0.2883], ["O", 0.1377, 0.0963, 0.6165]]}, "structure_after_r2scan": {"lattice_angstrom": [[11.203, -0.366, -0.017], [-0.366, 11.135, -0.524], [-0.017, -0.524, 11.505]], "sites_fractional": [["O", 0.1913, 0.8814, 0.5922], ["O", 0.3139, 0.5814, 0.1443], ["O", 0.8386, 0.3119, 0.52], ["O", 0.303, 0.0381, 0.4631], ["O", 0.6059, 0.5479, 0.1315], ["O", 0.7709, 0.085, 0.4202], ["Si", 0.8323, 0.9576, 0.4521], ["Si", 0.2906, 0.8616, 0.4908], ["Lu", 0.7148, 0.8208, 0.9618], ["O", 0.5351, 0.5102, 0.779], ["Lu", 0.3446, 0.2099, 0.8928], ["O", 0.7689, 0.8113, 0.7743], ["O", 0.8234, 0.0232, 0.9292], ["Lu", 0.2561, 0.7164, 0.0247], ["Lu", 0.4478, 0.6554, 0.5151], ["O", 0.8762, 0.7159, 0.9679], ["Lu", 0.6162, 0.8627, 0.6861], ["Si", 0.1984, 0.115, 0.1172], ["O", 0.0795, 0.5004, 0.2101], ["O", 0.898, 0.0811, 0.2115], ["Lu", 0.9408, 0.522, 0.3377], ["Lu", 0.0857, 0.7069, 0.5708], ["Lu", 0.9082, 0.1619, 0.0541], ["O", 0.5842, 0.9269, 0.8804], ["O", 0.2494, 0.825, 0.8809], ["O", 0.7071, 0.1808, 0.0932], ["Lu", 0.9792, 0.6106, 0.0697], ["O", 0.4854, 0.128, 0.9798], ["O", 0.0319, 0.7074, 0.3872], ["O", 0.8386, 0.5747, 0.1889], ["Lu", 0.0555, 0.8763, 0.2899], ["O", 0.321, 0.4962, 0.6306], ["O", 0.6444, 0.7253, 0.5454], ["O", 0.4598, 0.2542, 0.7585], ["Si", 0.0578, 0.1825, 0.7043], ["O", 0.0518, 0.4915, 0.4897], ["Lu", 0.9385, 0.1911, 0.3718], ["O", 0.3698, 0.8678, 0.1022], ["O", 0.5847, 0.3571, 0.2634], ["Lu", 0.7389, 0.4006, 0.1426], ["O", 0.0089, 0.8319, 0.7254], ["O", 0.315, 0.4942, 0.3676], ["O", 0.8863, 0.35, 0.0023], ["Lu", 0.7118, 0.0116, 0.2322], ["Lu", 0.6831, 0.3529, 0.4211], ["Lu", 0.5212, 0.4892, 0.9717], ["Lu", 0.1783, 0.9463, 0.7765], ["O", 0.3222, 0.1586, 0.192], ["O", 0.4709, 0.7251, 0.7106], ["O", 0.3567, 0.5996, 0.8832], ["Lu", 0.8923, 0.9718, 0.7525], ["O", 0.5669, 0.6875, 0.9257], ["Lu", 0.2186, 0.4086, 0.4893], ["Lu", 0.1996, 0.4942, 0.7956], ["O", 0.0781, 0.3287, 0.7023], ["O", 0.2448, 0.848, 0.3489], ["O", 0.675, 0.3888, 0.9534], ["O", 0.1306, 0.217, 0.4291], ["O", 0.783, 0.8578, 0.3507], ["O", 0.4075, 0.3618, 0.0668], ["O", 0.1274, 0.5539, 0.9677], ["O", 0.2301, 0.3494, 0.8947], ["Lu", 0.9407, 0.436, 0.6374], ["Lu", 0.653, 0.1134, 0.8971], ["O", 0.2402, 0.0675, 0.9857], ["O", 0.8585, 0.4739, 0.8142], ["O", 0.9327, 0.1345, 0.6422], ["Si", 0.7101, 0.6026, 0.5309], ["O", 0.7559, 0.5615, 0.3996], ["Lu", 0.207, 0.6398, 0.2969], ["Si", 0.8022, 0.3671, 0.8865], ["O", 0.3324, 0.2592, 0.5373], ["Si", 0.2266, 0.1534, 0.5055], ["O", 0.6132, 0.0576, 0.6995], ["O", 0.8245, 0.5927, 0.6152], ["O", 0.0559, 0.1021, 0.8169], ["O", 0.3529, 0.034, 0.7745], ["Lu", 0.5073, 0.2063, 0.1524], ["O", 0.1522, 0.0065, 0.1952], ["O", 0.1074, 0.2226, 0.1065], ["Lu", 0.4474, 0.0995, 0.6278], ["O", 0.5332, 0.0611, 0.2562], ["Lu", 0.7447, 0.1656, 0.6112], ["O", 0.5969, 0.4973, 0.5362], ["O", 0.7883, 0.9463, 0.5849], ["O", 0.7752, 0.2434, 0.8004], ["O", 0.106, 0.7412, 0.1525], ["O", 0.0607, 0.5911, 0.7133], ["Lu", 0.4754, 0.3832, 0.6395], ["Lu", 0.8991, 0.6782, 0.7885], ["Lu", 0.6881, 0.6943, 0.2553], ["Lu", 0.4033, 0.9436, 0.9405], ["O", 0.5183, 0.6566, 0.3403], ["Lu", 0.3544, 0.9816, 0.2555], ["O", 0.5873, 0.2433, 0.5436], ["O", 0.266, 0.7028, 0.4888], ["O", 0.685, 0.8413, 0.1424], ["O", 0.9735, 0.9896, 0.4291], ["Si", 0.48, 0.6405, 0.8143], ["Lu", 0.453, 0.4983, 0.239], ["O", 0.4321, 0.8747, 0.5296], ["Lu", 0.1998, 0.4142, 0.0715], ["O", 0.8463, 0.3384, 0.291], ["O", 0.1696, 0.1241, 0.6311]]}, "run_times": ["r²SCAN and HSE06 on the channel's crystal in our DFT code (4 atoms): 11 s on 16 vCPUs (Intel Xeon).", "melt, quench and vibrations of the glass with PET-MAD, 6 runs (104 atoms): 1,004 to 2,505 s each on 4 vCPUs (AMD EPYC, Intel Xeon).", "r²SCAN relaxation of the glass in our DFT code, 6 runs (104 atoms): 158 to 762 s each on 16 vCPUs (AMD EPYC, Intel Xeon).", "levels of the glass in our DFT code, once with HSE06 and twice with dielectric-dependent PBE0, 6 runs (104 atoms): 435 to 1,070 s each on 16 vCPUs (AMD EPYC, Intel Xeon).", "melt and quench of the insulator on the channel with PET-MAD, 10 runs (281 atoms): 891 to 1,695 s each on 16 vCPUs (AMD EPYC, Intel Xeon).", "r²SCAN relaxation of the stack in our DFT code, 10 runs (371 atoms): 471 to 1,704 s each on 16 vCPUs (Intel Xeon)."]}